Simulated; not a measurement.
{"formula": "Sc2SiSe", "space_group": "P4/mmm", "property": "relaxed structure and formation energy", "method": {"name": "r²SCAN", "program": "dft", "known_error": "On compounds other than oxides and halides in our tests, it missed measured formation enthalpies by 0.06 eV per atom and volumes by 1.6% on average. Its competing phases and elements may have used any of our builds. Put on one zero, their energies agreed within 0.13 meV per atom in nine of ten, but about one magnetic run in fifty ended in another state."}, "notes": ["A learned potential took the relaxation's first steps, and DFT finished it. No distortion of lower symmetry was looked for, except any that an order of spins or orbitals brings, so the crystal may be unstable against one.", "The hull is built from a list of measured and predicted phases of these elements, in the same method. Most of those were relaxed by a learned potential and then loosely by DFT, which in a few left the potential's cell as it was.", "In our tests the cohesive energies of 22 transition metals missed by 0.4 eV per atom on average, and a compound carries its elements' errors in proportion.", "The states at the Fermi level are averaged over about 0.1 eV.", "A label such as Sc1 counts that element's sites, in the structure's order.", "The formation energy is relative to hcp Sc (ferromagnetic in r²SCAN, unlike the real metal; the moments lower that metal by about 40 meV per Sc atom), diamond Si and trigonal Se."], "values": {"formation_energy_eV_per_atom": -1.306, "energy_above_hull_meV_per_atom": 70, "cohesive_energy_eV_per_atom": 5.12, "band_gap_eV": 0.0, "states_at_fermi_level_per_eV_per_atom": 0.22, "unenhanced_sommerfeld_coefficient_mJ_per_K2_per_mol_of_atoms": 0.52, "density_g_per_cm3": 4.01, "volume_Å3_per_atom": 20.4, "magnetic_order": "none", "dimensions_of_bonding": 3, "is_polar": false, "nearest_neighbours_Å": {"Sc–Se": 2.72, "Sc–Si": 2.72}, "neighbours": {"Sc1": "2 Si at 2.72 Å and 4 Se at 2.74 Å", "Sc2": "2 Se at 2.72 Å and 4 Si at 2.74 Å", "Si": "6 Sc (2 at 2.72 and 4 at 2.74 Å) [octahedron]", "Se": "6 Sc (2 at 2.72 and 4 at 2.74 Å) [SeSc₆ octahedron]"}, "shortest_distances_of_other_pairs_Å": {"Sc–Sc": 3.86, "Si–Si": 3.87}, "lowest_mixture_of_other_formulas": [{"formula": "Sc3SiSe2", "space_group": "C2/c", "share_of_atoms": 0.75, "formation_energy_eV_per_atom": -1.545, "structure_is_from": "Alexandria"}, {"formula": "ScSi", "space_group": "Cmcm", "share_of_atoms": 0.25, "formation_energy_eV_per_atom": -0.87, "structure_is_from": "the Materials Project"}], "energy_above_that_mixture_meV_per_atom": 70}, "structure": {"cell": {"a": 3.87, "c": 5.448}, "sites": [["Sc", "1a", 0, 0, 0], ["Sc", "1d", 0.5, 0.5, 0.5], ["Si", "1b", 0, 0, 0.5], ["Se", "1c", 0.5, 0.5, 0]], "relaxed_in": "r²SCAN", "before_relaxation": {"source": "a calculated one from the Alexandria database", "space_group": "P4/mmm", "cell": {"a": 3.868, "c": 5.45}, "sites": [["Sc", "1a", 0, 0, 0], ["Sc", "1d", 0.5, 0.5, 0.5], ["Si", "1b", 0, 0, 0.5], ["Se", "1c", 0.5, 0.5, 0]]}}, "notes_on_the_results": {"notes": ["Through its 4 Se, Sc1 shares edges with 4 Sc, and corners with 12 Sc (Sc–Se–Sc 90 to 180°). Through its 2 Se, Sc2 shares corners with 10 Sc (Sc–Se–Sc 90 to 180°). That count leaves out Si.", "Another structure of this formula, one from Alexandria in space group Cmcm, lies 67 meV per atom below the crystal. That structure has a formation energy of −1.372 eV per atom and 19.2 Å³ per atom, and is listed with 8 atoms in its primitive cell. On its own mesh of k-points, that structure's gap is zero in r²SCAN.", "No lower state came from starting with parallel spins.", "Its electrons could fill whole bands, but these overlap the next by at least 1.59 eV."]}, "run_times": {"relaxation_and_ground_state": ["The learned potential PET-MAD, first guess at the structure, which DFT may not use (4 atoms): 12 s on 4 vCPUs (AMD EPYC).", "r²SCAN single point, 4 runs (4 atoms): from 5 s (108 k-points, spin-polarised) to 23 s (392 k-points, spin-polarised, light settings) on 4 vCPUs (Intel Xeon), summing to 49 s.", "r²SCAN relaxation (4 atoms, 490 k-points, 6 steps): 7 s on 4 vCPUs (Intel Xeon).", "r²SCAN relaxation (4 atoms, 2,592 k-points, 4 steps): 7 s on 16 vCPUs (Intel Xeon).", "r²SCAN single point with band energies (4 atoms, 490 k-points, bands at 258 k-points): 32 s on 4 vCPUs (Intel Xeon).", "Together these used 8.5 vCPU-minutes."]}}